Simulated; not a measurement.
{"formula": "BaAgAuSiTe4", "space_group": "C2", "property": "Mössbauer parameters", "of": {"nucleus": "197Au"}, "method": {"name": "r²SCAN+rVV10", "program": "dft", "known_error": "Those of linear gold(I) were 11 to 38% too small, and those of square-planar gold(III) up to 1.9 mm/s off, most of all where the measured one is near zero."}, "notes": ["Spin–orbit coupling is left out, which can move the gradients at and beside Au and Te. In our tests it moved some heavy elements' by next to nothing, and Bi's in Bi₂Se₃ by over half.", "The remaining notes are on the crystal's structure and ground state.", "r²SCAN+rVV10 puts Cu's and Ag's filled d levels too high, so such a compound's gap is typically 0.6 to 1.1 eV too narrow, and can close."], "values": {"sites": {"Au": {"isomer_shift_mm_per_s": null, "quadrupole_splitting_mm_per_s": -3.53, "Vzz_1e21_V_per_m2": -33.2, "asymmetry": 0.14, "Vzz_axis": "towards a neighbouring Te"}}}, "structure": {"cell": {"a": 10.66, "b": 8.776, "c": 7.334, "beta": 131.82}, "sites": [["Ag", "2a", 0, 0, 0], ["Ba", "2b", 0, 0.6621, 0.5], ["Au", "2a", 0, 0.3273, 0], ["Si", "2b", 0, 0.1592, 0.5], ["Te", "4c", 0.1858, 0.3233, 0.8836], ["Te", "4c", 0.1899, -0.0048, 0.494]], "relaxed_in": "r²SCAN+rVV10", "starting_structure": "a calculated one from the Open Quantum Materials Database"}, "ground_state": {"method": "r²SCAN+rVV10", "program": "dft", "energy_above_hull_meV_per_atom": 33, "magnetic_order": "none"}, "notes_on_the_results": {"notes": ["The parameters are for atoms at rest. Velocities are for the γ ray of 77.3 keV. The splitting has the sign of eQVzz, for the ground level's tabulated quadrupole moment Q of +547 mb (Stone, IAEA, INDC(NDS)-0833, 2021).", "At Au the isomer shift comes out as +1.67 mm/s.", "By Löwdin's projections in the DFT code, Au's d orbitals hold 9.77 electrons, and dxy + dx²−y² − (dxz + dyz)/2 − dz² is +0.14, with z along the axis of Vzz. These counts move charge from anions to cations, so they compare only between sites with like neighbours, and to about 0.03 electron. A positive imbalance makes Vzz more positive, but uneven p orbitals, which aren't counted, often outweigh it.", "The isomer shift is against a source in Pt, from the density at the nucleus by a straight line that is fitted to the measured shifts of 12 sites. It misses those by nearly a fifth of their range, so the shift isn't given as a value."]}, "run_times": {"this_property": ["r²SCAN+rVV10 single point with electric field gradients (8 atoms, 180 k-points): 96 s on 4 vCPUs (Intel Xeon).", "r²SCAN+rVV10 single point (8 atoms, 180 k-points): 49 s on 4 vCPUs (AMD EPYC).", "Together these used 9.7 vCPU-minutes."]}}